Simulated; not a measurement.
{"formula": "MgBi2", "space_group": "Cmcm", "property": "optical response and colour of a metal", "method": {"name": "r²SCAN+rVV10", "program": "dft", "known_error": "In our tests on 21 metals, its reflectance near 633 nm missed the measured one by 4 percentage points in the median, but by 19 to 28 in copper, TiN and AuAl₂, and in an earlier test by 38 in VN."}, "notes": ["The spectrum is that of independent particles, without local fields or spin–orbit coupling. The free electrons' damping isn't calculated, but taken as 0.1 eV. The transitions between bands are smeared by 0.1 eV, and their lifetimes, which would smooth peaks and dips, are left out.", "A reflectance is a flat surface's at normal incidence, and the colour is that of its mirror reflection in daylight. They and ε are means over polarisations. The film is free-standing and has that mean ε, and the sunlight is AM1.5G. The sphere is far smaller than the wavelength, and a value for a range is a mean over photon energy.", "Local fields would change ε most for light polarised perpendicular to its layers.", "The lowest plasmon is taken as the first energy at which ε₁ rises through zero with an ε₂ under 2, or under 5 if that zero is sharp. The strongest peak of energy loss can lie far higher. Over 8 eV ε₁ often grazes zero, so the plasmon can be many eV wide, and another zero could have counted. Its energy hasn't been tested against measurement."], "caution": "The crystal's structure or ground state is in some doubt; see the notes after the results.", "structure": {"cell": {"a": 3.447, "b": 17.556, "c": 5.54}, "sites": [["Mg", "4c", 0, 0.0612, 0.25], ["Bi", "4c", 0, 0.4143, 0.25], ["Bi", "4c", 0, 0.7078, 0.25]], "relaxed_in": "r²SCAN+rVV10", "starting_structure": "a calculated one from the Materials Project"}, "values": {"unscreened_plasma_energy_of_free_electrons_eV": 7.19, "least_unscreened_plasma_energy_over_polarisations_eV": 5.13, "polarisation_of_plasmon_and_onset": "along a", "lowest_plasmon_eV": 12.9, "interband_onset_eV": null, "reflectance_percent": {"450 nm": 67, "550 nm": 74, "633 nm": 76, "650 nm": 76}, "permittivity_at_633_nm": {"ε1": -21, "ε2": 20}, "interband_ε2": {"0.5 eV": 72, "0.75 eV": 50, "1 eV": 53, "1.25 eV": 44, "1.5 eV": 25, "2 eV": 18, "3 eV": 9.3, "5 eV": 5.9}, "plasmonic_quality_−ε1/ε2_at_633_nm": 1.1, "colour_CIELAB": {"L*": 89, "a*": -1, "b*": 6, "C*": 6}, "sunlight_absorbed_by_an_opaque_piece_percent": 23, "daylight_through_a_10_nm_film_percent": 22, "width_of_hyperbolic_range_eV": 0.0, "absorption_of_a_small_sphere_in_water_um2_per_um3": {"400 to 700 nm": 14, "700 to 1350 nm": 2.4}, "mean_interband_ε2_from_800_to_2500_nm": 46}, "ground_state": {"method": "r²SCAN+rVV10", "program": "dft", "energy_above_hull_meV_per_atom": 137, "magnetic_order": "none"}, "notes_on_the_results": {"notes": ["The free electrons' plasma energy is 7.19 eV (8.4 along a, 5.1 along b and 7.7 along c). The plasmon is given for light polarised along a, where the crystal conducts best. With the transitions between bands, the lowest plasmon lies at 12.90 eV, where that polarisation's ε₁ rises through zero and ε₂, with the free electrons' part, is 0.57.", "For light polarised along a, the ε₂ of the transitions between bands is already over 1 at 0.3 eV, the lowest energy that is looked at, so no onset is given. A clear window, in which it stays under 1 just above the plasmon, is looked for only where the plasmon lies under 5 eV.", "At 633 nm, by axis, ε is −25 + 19i along a, −14 + 19i along b and −23 + 21i along c. Depending on the polarisation, it reflects 80% along a, 70% along b and 78% along c, a contrast of 10 points.", "The absorption of a small sphere of it in water has no strong, clear peak between 0.5 and 5 eV, but rises to 78 μm² per μm³ by 5 eV. The sphere's plasmon needs ε₁ near −3.5 and a small ε₂.", "The remaining notes are on the crystal's structure and ground state.", "The crystal's relaxation moved far from the starting structure.", "Another structure of this formula, one from the Materials Project in space group C2/m, lies 26 meV per atom below the crystal."]}, "run_times": {"this_property": ["r²SCAN+rVV10 single point with independent-particle optics (6 atoms, 360 k-points, 180-point k-mesh for the optics, 89 bands, k·p interpolation between the k-points): 70 s on 4 vCPUs (AMD EPYC)."]}}